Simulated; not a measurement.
{"formula": "Ca3PtN", "space_group": "Pnma", "property": "plasma frequency and Fermi velocity", "method": {"name": "r²SCAN", "program": "The DFT code and BoltzTraP2 26.3.1", "known_error": "In our tests on 28 metals, its plasma frequencies missed the measured ones by 13% in the median and were mostly too high, most of all in the magnets Fe and FeSn, at 1.7 and 2.6 times the measured."}, "notes": ["BoltzTraP2 interpolated the bands from 1547 irreducible k-points. The sums over the Fermi surface are at 300 K, without spin–orbit coupling. The plasma frequency is Drude's, unscreened. All electrons are taken to have one mean free path λ, which isn't calculated. Correlations that make electrons heavier are left out."], "structure": {"cell": {"a": 6.735, "b": 9.48, "c": 6.648}, "sites": [["Ca", "4c", 0.0133, 0.25, 0.0654], ["Ca", "8d", 0.2095, 0.0341, 0.7095], ["Pt", "4c", 0.4628, 0.25, 0.9909], ["N", "4a", 0, 0, 0]], "relaxed_in": "r²SCAN", "starting_structure": "a calculated one from the Alexandria database"}, "values": {"plasma_frequency_eV": 2.82, "rms_fermi_velocity_1e5_m_per_s": 3.44, "resistivity_times_mean_free_path_1e-16_ohm_m2": 23.6, "lowest_plasma_frequency_eV": 2.77, "highest_plasma_frequency_eV": 2.91, "resistivity_times_mean_free_path_along_best_axis_1e-16_ohm_m2": 21.3, "resistivity_times_mean_free_path_along_worst_axis_1e-16_ohm_m2": 25.9}, "ground_state": {"method": "r²SCAN", "program": "dft", "energy_above_hull_meV_per_atom": 37, "magnetic_order": "none"}, "notes_on_the_results": {"notes": ["The plasma frequency is 2.91 eV along a, 2.78 along c and 2.77 along b, with a root mean square of 2.82. On their own k-mesh, these sums have 0.55 states per eV and atom at the Fermi level.", "The resistivity times λ is 21.3 × 10⁻¹⁶ Ω m² along a, 24.0 along c and 25.9 along b, with a harmonic mean of 23.6."]}, "run_times": {"this_property": ["r²SCAN single point with band energies, 10 runs (20 atoms, 120 k-points): from 18 s (bands at 45 k-points) to 65 s (bands at 774 k-points) on 16 vCPUs (AMD EPYC), summing to 6.4 min.", "BoltzTraP2, band interpolation and Boltzmann transport, 5 runs (20 atoms, 6 bands): from 2 s (45 irreducible k-points) to 11 s (1,547 irreducible k-points) on 4 vCPUs (Intel Xeon), summing to 22 s.", "Together these used 1.7 vCPU-hours."]}}